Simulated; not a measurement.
{"formula": "BaMgTe2O7", "space_group": "Ama2", "property": "phonon spectrum", "method": {"name": "harmonic phonons by finite displacements in r²SCAN", "program": "The DFT code for the forces and phonopy 4.13 for the interpolation, with our own scripts for the force constants and sums", "known_error": "In our tests of r²SCAN on insulators without moments, the highest optical frequency at Γ, without any longitudinal shift, was typically 1.3% from the measured one (91 crystals) and the entropy at 298 K 1.2% (62), with nine in ten within about 6 and 4%, but one soft polar mode was 30% too low."}, "notes": ["The force constants are from frozen waves at 6 distinct wavevectors, on a superlattice that is at least 11 Å across.", "The LO–TO splitting is from Born charges and ε∞ found by perturbation theory with r²SCAN.", "The optical frequencies at Γ are without the shift of the longitudinal modes.", "The sums over the modes are given whether or not the crystal survives to each temperature, and leave out anharmonicity and thermal expansion.", "An instability between the calculated wavevectors could be missed, as could a weak one to a uniform strain.", "The Debye temperature is that of a Debye spectrum with the same mean frequency, and can lie far from the usual one, which rests on the sound waves.", "The dispersion's lines are in the reciprocal axes of the conventional cell, and run from Γ up to the wave that doubles the primitive cell. A point with * is interpolated, which is least sure for the lowest branches, and can make a real mode imaginary. At ζ = 0 the longitudinal modes have their shift for that direction.", "Wavevectors q are in the reciprocal axes of the conventional cell. After ≡ comes the shortest equivalent one.", "The values leave out spin–orbit coupling.", "The remaining notes are on the crystal's structure and ground state.", "The gap in r²SCAN is typically 20 to 30% too narrow, by our tests."], "structure": {"cell": {"a": 5.579, "b": 15.279, "c": 7.324}, "sites": [["Ba", "4b", 0.25, 0.2088, 0], ["Mg", "4b", 0.25, 0.1175, 0.4856], ["Te", "4b", 0.25, 0.4221, 0.7383], ["Te", "4b", 0.25, 0.4263, 0.2553], ["O", "4a", 0, 0, 0.125], ["O", "4b", 0.25, 0.364, 0.4975], ["O", "4b", 0.25, 0.4857, 0.9641], ["O", "8c", 0.0057, 0.1439, 0.6879], ["O", "8c", 0.0061, 0.3444, 0.8089]], "relaxed_in": "r²SCAN", "starting_structure": "a measured one from the Crystallography Open Database"}, "values": {"has_imaginary_modes": false, "highest_frequency_cm-1": 813, "optical_frequencies_at_gamma_cm-1": [60, 71, 87, 87, 100, 100, 106, 110, 116, 116, 119, 127, 131, 139, 158, 165, 189, 206, 220, 242, 250, 251, 262, 276, 280, 285, 293, 298, 322, 329, 330, 343, 356, 358, 363, 387, 389, 394, 402, 418, 430, 432, 443, 453, 456, 467, 487, 505, 528, 547, 608, 613, 625, 654, 664, 671, 671, 722, 727, 747, 758, 797, 803], "highest_longitudinal_frequency_at_gamma_cm-1": 813, "frequencies_at_zone_boundary_cm-1": {"q = (0, 0, 1) ≡ (0, 1, 0)": [40, 43, 44, 65, 73, 88, 91, 92, 99, 99, 111, 113, 116, 121, 123, 134, 148, 162, 166, 195, 207, 219, 241, 249, 254, 262, 275, 277, 287, 297, 298, 319, 331, 333, 339, 351, 361, 363, 382, 393, 410, 410, 426, 426, 428, 450, 461, 464, 469, 488, 528, 534, 550, 607, 617, 625, 664, 667, 668, 691, 724, 724, 747, 760, 806, 809], "q = (0, 1/2, 1/2)": [57, 57, 69, 71, 76, 88, 95, 95, 103, 105, 116, 118, 126, 128, 132, 138, 140, 154, 167, 194, 199, 213, 219, 230, 254, 256, 268, 277, 282, 296, 296, 330, 332, 338, 343, 357, 371, 372, 380, 405, 411, 420, 428, 428, 444, 448, 460, 464, 477, 518, 523, 528, 530, 589, 638, 651, 666, 668, 674, 700, 723, 726, 744, 763, 800, 804], "q = (1/2, 0, 1) ≡ (1/2, 1, 0)": [69, 69, 78, 78, 83, 83, 91, 91, 113, 113, 121, 121, 131, 131, 176, 176, 182, 182, 200, 200, 242, 242, 249, 249, 256, 256, 267, 267, 269, 269, 295, 295, 331, 331, 359, 359, 373, 373, 381, 381, 414, 414, 423, 423, 434, 434, 472, 472, 481, 481, 509, 509, 596, 596, 616, 616, 638, 638, 714, 714, 742, 742, 774, 774, 795, 795], "q = (1/2, 1/2, 1/2)": [72, 77, 78, 80, 89, 89, 99, 107, 113, 118, 126, 129, 134, 135, 159, 159, 171, 171, 194, 197, 222, 224, 244, 245, 255, 256, 273, 277, 298, 299, 311, 312, 328, 330, 341, 345, 356, 360, 396, 397, 420, 426, 427, 435, 456, 461, 464, 465, 477, 482, 492, 492, 568, 573, 630, 633, 647, 647, 718, 718, 740, 740, 773, 774, 790, 792], "q = (1/2, 0, 0)": [74, 74, 78, 78, 88, 88, 95, 95, 105, 105, 119, 119, 130, 130, 173, 173, 181, 181, 201, 201, 242, 242, 248, 248, 259, 259, 267, 267, 273, 273, 296, 296, 330, 330, 353, 353, 371, 371, 382, 382, 417, 417, 426, 426, 446, 446, 458, 458, 479, 479, 511, 511, 592, 592, 616, 616, 638, 638, 714, 714, 741, 741, 773, 773, 799, 799]}, "dispersion_cm-1": {"(ζ, 0, 0)": {"ζ = 0": [0, 0, 0, 60, 81, 87, 87, 100, 100, 106, 112, 116, 116, 119, 127, 131, 140, 158, 165, 189, 213, 220, 242, 250, 251, 275, 276, 280, 285, 298, 322, 322, 329, 330, 352, 356, 363, 387, 389, 394, 402, 414, 418, 430, 432, 444, 453, 456, 467, 487, 505, 538, 547, 608, 613, 625, 654, 664, 671, 683, 727, 747, 758, 794, 797, 803], "ζ = 1/4*": [41, 46, 70, 80, 84, 90, 95, 97, 106, 108, 116, 117, 128, 130, 136, 159, 165, 167, 182, 198, 207, 234, 245, 249, 252, 266, 272, 275, 289, 291, 301, 308, 311, 341, 356, 360, 369, 380, 383, 390, 410, 417, 420, 428, 436, 444, 456, 459, 473, 483, 503, 529, 565, 603, 612, 623, 643, 651, 691, 702, 741, 749, 751, 789, 798, 802], "ζ = 1/2": [74, 74, 78, 78, 88, 88, 95, 95, 105, 105, 119, 119, 130, 130, 173, 173, 181, 181, 201, 201, 242, 242, 248, 248, 259, 259, 267, 267, 273, 273, 296, 296, 330, 330, 353, 353, 371, 371, 382, 382, 417, 417, 426, 426, 446, 446, 458, 458, 479, 479, 511, 511, 592, 592, 616, 616, 638, 638, 714, 714, 741, 741, 773, 773, 799, 799]}, "(0, ζ, 0)": {"ζ = 0": [0, 0, 0, 61, 71, 87, 87, 100, 100, 106, 110, 116, 119, 127, 131, 139, 149, 158, 165, 189, 206, 220, 242, 250, 251, 262, 276, 280, 285, 293, 300, 322, 329, 330, 343, 356, 358, 363, 387, 389, 394, 418, 423, 432, 432, 443, 453, 467, 477, 487, 528, 539, 547, 613, 613, 625, 654, 664, 671, 697, 722, 727, 748, 758, 803, 813], "ζ = 1/2*": [25, 26, 43, 56, 70, 87, 87, 99, 101, 101, 112, 117, 117, 123, 129, 137, 144, 163, 164, 192, 207, 220, 242, 249, 253, 262, 275, 279, 286, 296, 298, 320, 329, 331, 341, 353, 362, 362, 384, 394, 396, 417, 424, 429, 430, 447, 457, 465, 473, 487, 528, 537, 549, 609, 616, 625, 659, 665, 670, 695, 722, 726, 748, 759, 804, 812], "ζ = 1": [40, 43, 44, 65, 73, 88, 91, 92, 99, 99, 111, 113, 116, 121, 123, 134, 148, 162, 166, 195, 207, 219, 241, 249, 254, 262, 275, 277, 287, 297, 298, 319, 331, 333, 339, 351, 361, 363, 382, 393, 410, 410, 426, 426, 428, 450, 461, 464, 469, 488, 528, 534, 550, 607, 617, 625, 664, 667, 668, 691, 724, 724, 747, 760, 806, 809]}, "(0, 0, ζ)": {"ζ = 0": [0, 0, 0, 60, 71, 87, 88, 100, 101, 106, 110, 116, 116, 123, 127, 131, 139, 165, 189, 193, 206, 220, 242, 250, 262, 271, 276, 280, 288, 293, 298, 322, 329, 342, 343, 356, 358, 371, 387, 391, 394, 402, 430, 432, 443, 452, 456, 467, 480, 505, 519, 528, 548, 608, 625, 654, 664, 671, 671, 704, 722, 727, 747, 764, 797, 804], "ζ = 1/2*": [54, 57, 69, 76, 79, 83, 93, 98, 102, 104, 116, 118, 127, 127, 131, 138, 139, 156, 167, 194, 199, 213, 219, 230, 253, 256, 268, 277, 282, 296, 297, 330, 334, 336, 343, 357, 371, 372, 380, 405, 411, 418, 428, 433, 444, 446, 460, 464, 477, 520, 521, 528, 531, 589, 641, 643, 666, 668, 685, 694, 723, 726, 744, 763, 801, 803], "ζ = 1": [40, 43, 44, 65, 73, 88, 91, 92, 99, 99, 111, 113, 116, 121, 123, 134, 148, 162, 166, 195, 207, 219, 241, 249, 254, 262, 275, 277, 287, 297, 298, 319, 331, 333, 339, 351, 361, 363, 382, 393, 410, 410, 426, 426, 428, 450, 461, 464, 469, 488, 528, 534, 550, 607, 617, 625, 664, 667, 668, 691, 724, 724, 747, 760, 806, 809]}}, "density_of_states": {"bin_width_cm-1": 50, "percent_of_modes": [1, 10, 12, 7, 5, 10, 6, 8, 8, 7, 4, 2, 5, 3, 5, 4, 1]}, "mean_frequency_cm-1": 358, "mean_frequency_by_element_cm-1": {"Ba": 96, "Mg": 336, "Te": 217, "O": 438}, "debye_temperature_of_the_mean_frequency_K": 686, "widest_gap_cm-1": 0, "zero_point_energy_meV_per_atom": 66.5, "vibrational_free_energy_meV_per_atom": {"50 K": 66, "100 K": 64, "200 K": 54, "298 K": 37, "600 K": -53, "1000 K": -227}, "vibrational_entropy_J_per_K_mol_atoms": {"50 K": 1.7, "100 K": 5.7, "200 K": 13.7, "298 K": 20.6, "600 K": 35.5, "1000 K": 47.6}, "isochoric_heat_capacity_J_per_K_mol_atoms": {"50 K": 3.6, "100 K": 8.3, "200 K": 15.2, "298 K": 19.0, "600 K": 23.1, "1000 K": 24.2}, "isochoric_specific_heat_at_298_K_J_per_g_K": 0.395, "mean_on_site_force_constant_N_per_m": {"Ba": 87, "Mg": 179, "Te": 591, "O": 220}, "rms_displacement_along_one_axis_at_298_K_Å": {"Ba": 0.088, "Mg": 0.077, "Te": 0.068, "O": 0.091}, "rms_displacement_along_one_axis_at_0_K_Å": {"Ba": 0.038, "Mg": 0.05, "Te": 0.031, "O": 0.058}, "rms_displacement_by_axis_at_298_K_Å": {"Ba": {"a": 0.088, "b": 0.092, "c": 0.082}, "Mg": {"a": 0.072, "b": 0.086, "c": 0.073}, "Te": {"a": 0.064, "b": 0.073, "c": 0.066}, "O": {"a": 0.09, "b": 0.101, "c": 0.082}}}, "ground_state": {"method": "r²SCAN", "program": "dft", "energy_above_hull_meV_per_atom": 0, "magnetic_order": "none"}, "notes_on_the_results": {"notes": ["The zone's boundary is listed only where a wave doubles the cell. The softest mode there has 59% of its kinetic energy on Te and 33% on O, and moves the atoms mostly along a. O moves furthest.", "The spectrum has no gap wider than 6 cm⁻¹."]}, "run_times": {"this_property": ["r²SCAN single point (22 atoms, 64 k-points): 34 s on 4 vCPUs (AMD EPYC).", "r²SCAN single point, 166 runs: from 11 s (22 atoms, 64 k-points) to 45 s (44 atoms, 32 k-points) on 16 vCPUs (AMD EPYC), summing to 75 min.", "r²SCAN DFPT permittivity and Born charges with their ground state (22 atoms, 48 k-points, further k-points of its own for the field's response): 36 s on 16 vCPUs (AMD EPYC).", "phonopy, phonon spectrum and thermal properties from given force constants (22 atoms): 6 s on 4 vCPUs (AMD EPYC).", "phonopy, phonon density of states from given force constants (22 atoms): 3 s on 4 vCPUs (AMD EPYC).", "phonopy, phonon dispersion from given force constants (22 atoms): 2 s on 4 vCPUs (AMD EPYC).", "Together these used 20 vCPU-hours."]}}